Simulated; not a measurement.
{"formula": "MgHgSn2As4", "space_group": "I-4", "property": "point defect", "of": {"defect": "Ce on Hg's site"}, "method": {"name": "r²SCAN+rVV10 supercell at one k-point, searched from several starting structures in PBEsol, corrected for its size, and set against HSE06's band edges", "program": "VASP 6.6.1, with our DFT code for the band edges and the permittivity, and pydefect 0.10.1 for the correction", "known_error": "Levels of a 4f shell weren't checked against measurement, but in r²SCAN Eu's lay 1.1 and 2.9 eV nearer the valence band, in two crystals, than an empirical model of spectra puts them; formation energies were 0.5 eV off for Schottky and Frenkel pairs, nearly all in halides, and a like calculation of neutral oxygen vacancies was 0.8 eV off."}, "notes": ["Only the nearest neighbours are listed, so longer bonds may be left out.", "The remaining notes are on the crystal's structure and ground state.", "The ground state's two gaps alone don't show whether spin–orbit coupling has inverted the bands."], "caution": "Some of these results are doubtful; see the notes after them.", "structure": {"cell": {"a": 6.095, "c": 11.921}, "sites": [["Mg", "2a", 0, 0, 0], ["Hg", "2c", 0, 0.5, 0.25], ["Sn", "2b", 0, 0, 0.5], ["Sn", "2d", 0, 0.5, 0.75], ["As", "8g", 0.2467, 0.2518, 0.8766]], "relaxed_in": "r²SCAN+rVV10", "starting_structure": "a calculated one from the Open Quantum Materials Database"}, "values": {"stable_charges": null, "transition_levels": null, "formation_energy_with_fermi_level_at_valence_band_top_eV": null, "formation_energy_with_fermi_level_in_mid_gap_eV": null}, "ground_state": {"method": "r²SCAN+rVV10", "program": "our DFT code", "energy_above_hull_meV_per_atom": 13, "magnetic_order": "none"}, "notes_on_the_results": {"notes": ["Charges from +2 to −4 were calculated, in a supercell of 48 atoms whose images lie 11.3 Å apart. There, at one mean-value k-point, away from Γ, VASP relaxed 34 defect structures with PBEsol, and then, with r²SCAN+rVV10, the best at each charge that the defect held. A relaxation stops, often at its first step in the second functional, once it is predicted to gain under 4 meV more in the first or 8 meV in the second, and that gain is counted. One that runs out of steps may have up to 50 meV left. The size correction (after Kumagai and Oba) uses a static permittivity of 15.8 to 17.1 by axis, from our DFT code's perturbation theory with r²SCAN. That functional gives this crystal a direct gap of only 0.19 eV, so the permittivity is a rough one, from a coarse k-mesh that avoids the points of high symmetry.", "The band edges are HSE06's, by our DFT code, 0.5 eV apart. Aligned by the mean electrostatic potential, HSE06's valence-band top lies 0.15 eV below r²SCAN+rVV10's, and its conduction-band bottom 0.15 eV above r²SCAN+rVV10's, whose gap is 0.16 eV with the supercell's settings. These values leave out spin–orbit coupling, which narrows the ground state's gap by 0.09 eV. Unless it is said below, a deep level stays put while those edges move, so its depth changes by that edge's shift.", "The defect's levels aren't settled, since at a charge of −1 a run didn't finish or didn't settle.", "The study goes on without counting those runs of the defect, so none of the numbers below is settled. As the Fermi level rises through the gap, the defect's charge goes from +1 to 0. (+1/0) isn't settled: at a charge of 0, a further electron may well be held like the one before it, but this method can't show by how much. It isn't known whether the defect can turn negative.", "At a charge of +1, with one unpaired electron and 96% of the atoms' spin on one Ce, it has 4 As at 2.86 Å, where Hg had 4 As at 2.65 Å.", "Formation energy, not settled: 1.48 eV with the Fermi level in mid-gap (1.25 eV at the valence-band top and 1.71 eV or less at the conduction-band bottom), under the conditions of growth that favour the defect most, with chemical potentials, counted from the elements at 0 K, of −3.40 eV for Ce and 0.00 eV for Hg, in equilibrium with elemental Hg, solid MgSnAs₂ from the Materials Project, solid MgAs₄ from the Materials Project, solid SnAs (structure by analogy) and solid CeAs from the Materials Project. These energies put the crystal 13 meV per atom above its competing phases of other formulas, which is within the functional's error, so it is taken as level with them, which narrows the chemical potentials' range or fixes them.", "At a charge of −1, −2 and −4 at least one starting structure didn't settle, or rearranged the whole cell, and is left out. Where Ce has a partly filled d or f shell, its levels are less sure, since r²SCAN misplaces such a shell. Spin–orbit coupling is left out, though it is strong in the f shell of Ce.", "These further numbers aren't settled. By r²SCAN+rVV10's own states, at +2, +1, 0, −1, −2, −3 and −4, (+1/0) lies 0.84 eV inside the conduction band.", "The remaining notes are on the crystal's structure and ground state.", "In r²SCAN+rVV10, a gap as narrow as this crystal's is often half the real one, or less."]}, "run_times": {"this_property": ["Our DFT code, r²SCAN single point, 2 runs (8 atoms): 10 s (4×4×4 k-mesh) and 21 s (200 k-points) on 4 vCPUs (Intel Xeon Platinum 8259CL).", "Our DFT code, r²SCAN single point with band energies, 3 runs (8 atoms, 5×5×5 k-mesh): from 15 s (bands at 3 k-points) to 30 s (bands at 97 k-points) on 4 vCPUs (Intel Xeon), summing to 62 s.", "Our DFT code, HSE06 single point (8 atoms, 75 k-points): 71 s on 16 vCPUs (AMD EPYC).", "Our DFT code, HSE06 single point with band energies (8 atoms, 75 k-points, bands at 3 k-points): 2.0 min on 16 vCPUs (AMD EPYC).", "Our DFT code, r²SCAN single point with band energies (8 atoms, 75 k-points, bands at 4 k-points): 12 s on 4 vCPUs (AMD EPYC).", "Our DFT code, r²SCAN DFPT permittivity and Born charges with their ground state (8 atoms, 4×4×4 k-mesh): 3.4 min on 16 vCPUs (AMD EPYC).", "Our DFT code, r²SCAN DFPT Γ-point phonons with their ground state (8 atoms, 4×4×4 k-mesh): 11 min on 16 vCPUs (AMD EPYC).", "pydefect, finite-size charge corrections, 33 runs: 2 to 3 s each on 4 vCPUs (AMD EPYC), summing to 84 s.", "Its runs, timed or not, include those on the perfect crystal, and any on an element, but not those behind its hull of competing phases."]}}